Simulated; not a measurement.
{"formula": "RbMnPuBr6", "space_group": "P-31c", "property": "refractive index and optical absorption", "method": {"name": "r²SCAN+U+rVV10 by independent particles, moved to HSE06's gap, without excitons, local fields, phonons or spin–orbit coupling", "program": "dft", "known_error": "We have no test on magnets, and in our tests on 54 other crystals with direct gaps over 1.2 eV, it missed the refractive index measured below the gap by 3% on average."}, "notes": ["Spin–orbit coupling, which is left out, splits a partly filled f shell, and may change the gap and this spectrum markedly.", "The onsets share the error of HSE06's gap. We have no test on such magnets, and in our tests on four magnetic dioxides of actinides HSE06 missed the measured gap by 0.3 eV on average.", "The remaining notes are on the crystal's structure and ground state.", "A partly filled 5f shell has several states in r²SCAN, and a calculation can end in one that is up to 0.1 eV per atom above the lowest, with another gap and another ranking of the magnetic orders.", "r²SCAN puts the filled 5f levels of plutonium too high and the empty ones too low, so the real gap may be much wider than r²SCAN's, as it was by 1.5 to 2 eV in our tests of three dioxides.", "With spin–orbit coupling a gap in r²SCAN+U+rVV10 is usually too narrow, so it needn't be nearer the real one than the gap without.", "r²SCAN+U+rVV10 can choose the wrong magnetic order, or give one to a crystal that really has none."], "caution": "Some of these results are doubtful; see the notes after them.", "structure": {"cell": {"a": 7.238, "c": 14.393}, "sites": [["Rb", "2b", 0, 0, 0], ["Mn", "2c", "1/3", "2/3", 0.25], ["Pu", "2d", "2/3", "1/3", 0.25], ["Br", "12i", 0.0182, 0.3815, 0.139]], "relaxed_in": "r²SCAN+U+rVV10 (U = 1.7 eV on Mn)", "starting_structure": "a calculated one from the Alexandria database"}, "values": {"refractive_index_at_long_wavelengths": 1.7, "electronic_permittivity": 2.89, "refractive_index_at_589_nm": 1.73, "refractive_index_at_589_nm_by_polarisation": {"across c": 1.74, "along c": 1.7}, "birefringence_at_long_wavelengths": 0.03, "birefringence_at_589_nm": 0.034, "abbe_number": 42, "onset_of_direct_absorption_at_1_per_μm_eV": 5.41, "onset_above_band_gap_eV": 2.01, "onset_of_direct_absorption_at_10_per_μm_eV": 5.84, "direct_absorption_at_589_nm_per_μm": 0, "efficiency_of_an_ideal_solar_cell_0.5_μm_thick_by_direct_absorption_percent": 0.2}, "ground_state": {"method": "r²SCAN+U+rVV10", "program": "dft", "energy_above_hull_meV_per_atom": 49, "magnetic_order": "antiferromagnetic"}, "notes_on_the_results": {"notes": ["Every transition is moved up by 2.41 eV, which makes the least direct gap 3.48 eV, as in HSE06. The band gap in HSE06 is 3.41 eV, and without phonons nothing is absorbed between the two.", "The transition across r²SCAN+U+rVV10's least direct gap, at M, is forbidden or nearly so: its Kane energy 2|p|²/m is under 0.01 eV. No transition at that point up to 3.0 eV higher has a mean Kane energy of 1 eV.", "Direct absorption that is under 1 per μm, but can still matter in a thick piece, begins at the least direct gap of 3.48 eV.", "Some polarisation reaches 1 per μm at 3.74 eV, but from 3.89 to 5.39 eV none does, and only at 5.47 eV do they all. By axis, it is first reached at 3.81 eV across c and 5.44 eV along c. In between, the strongest absorption falls back to 0.00 per μm, at 4.61 eV.", "Up to 10 eV, the mean ε₂, smoothed by 0.1 eV, has peaks of 1.2 at 6.4 eV and 3.1 at 8.3 eV.", "The shift exceeds the gap that it corrects, so the strength of the absorption near the edge is uncertain. Where that absorption is strong, the index is uncertain too, even at long wavelengths. In a magnet one shift for all transitions is crude, and those within an ion's own shell, which colour many such crystals, are missing. Its magnetic order, with its orbitals, has less symmetry than the given structure, and so adds to any difference between polarisations. Domains, or warmth, would average that part out. With Pu, spin–orbit coupling could lower the edge by anything from almost nothing to about 1.2 eV, and no value from this spectrum is corrected for that. If p, d or f levels of Pu form a band edge, spin–orbit coupling mixes them, which can brighten a weak or forbidden transition, though not one that parity forbids, and can shrink the spread between polarisations. r²SCAN+U+rVV10 misplaces the f levels of Pu, so the transitions from or to them are unreliable.", "The order of its spins splits polarisations that the given structure makes alike, so the spread of the onsets is unsure, and the birefringence may owe something to that order.", "A weaker band lies below the main absorption, and the onset at 1 per μm may be either's.", "The remaining notes are on the crystal's structure and ground state.", "The ground state's moments on plutonium are the spins alone, without the orbital moments that spin–orbit coupling brings. The real moments on plutonium, and their order, may be quite different, or they may vanish.", "A distortion to a lower symmetry strains the crystal by up to 0.3% and shifts atoms by up to 0.03 Å, which is averaged out in the structure that is given."]}, "run_times": {"this_property": ["HSE06 single point with band energies, 2 runs (18 atoms, 12 k-points, bands at 6 k-points, spin-polarised): 12 to 17 min each on 32 vCPUs (Intel Xeon).", "PBEsol+U single point, 2 runs (18 atoms, 4 k-points, spin-polarised): 33 to 96 s each on 4 vCPUs (Intel Xeon).", "PBEsol+U search for the lowest filling of the orbitals (18 atoms, 4 k-points, spin-polarised, light settings): 5.1 min on 4 vCPUs (Intel Xeon).", "r²SCAN+U+rVV10 single point with independent-particle optics, with its SCF unconverged (18 atoms, 60 k-points, 145 empty bands, spin-polarised): 23 min on 16 vCPUs (Intel Xeon).", "r²SCAN+U+rVV10 single point with independent-particle optics, 2 runs (18 atoms, 60 k-points, spin-polarised): 39 min (1 k-point for the optics, 65 empty bands) and 61 min (145 empty bands, k·p interpolation between the k-points) on 16 vCPUs (Intel Xeon).", "Together these used 49 vCPU-hours."]}}